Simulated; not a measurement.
{"formula": "Bi6Ti3TeO18", "space_group": "P1", "property": "point defect", "of": {"defect": "Pb on Bi's site", "site": ["Bi", "1a", 0, 0, 0]}, "method": {"name": "r²SCAN supercell at one k-point, searched from several starting structures in PBEsol, corrected for its size, and set against HSE06's band edges", "program": "VASP 6.6.1, with our DFT code for the band edges and the permittivity, and pydefect 0.10.1 for the correction", "known_error": "Twenty-four acceptors' levels were 0.26 eV from measured ones on average, and mostly too deep; formation energies were 0.5 eV off for Schottky and Frenkel pairs, nearly all in halides, and a like calculation of neutral oxygen vacancies was 0.8 eV off."}, "notes": ["Charges from +1 to −1 were calculated, in a supercell of 112 atoms whose images lie 10.8 Å apart. There, at one mean-value k-point, away from Γ, VASP relaxed ten defect structures with PBEsol, and then, with r²SCAN, the best at each charge that the defect held. A relaxation stops, often at its first step in the second functional, once it is predicted to gain under 4 meV more in the first or 8 meV in the second, and that gain is counted. One that runs out of steps may have up to 50 meV left. The size correction (after Kumagai and Oba) uses a static permittivity of 50 to 73 by axis. Of three sites it is on the one that is lowest at a charge of −1, by 0.08 and 0.12 eV in PBEsol. Its other charges were started only there, and on another site its levels may differ. Of the six sites that Bi has, only three were calculated.", "Spin–orbit coupling is left out, and could move a level in the 6p shell of Pb by half an eV or more, though hardly one in its 6s shell.", "Only the nearest neighbours are listed, so longer bonds may be left out. In such a compound of Bi and Ti, HSE06's gap may be too wide as well as too narrow, and the levels' depths err with it. The edges' error also passes into the formation energies of charged states, and of those with a shallow or localised carrier."], "caution": "Some of these results are doubtful; see the notes after them.", "values": {"host_band_gap_eV": 3.75, "stable_charges": [-1], "further_charges_may_be_stable": true, "transition_levels": [], "formation_energy_with_fermi_level_at_valence_band_top_eV": {"-1": 2.23}, "formation_energy_with_fermi_level_in_mid_gap_eV": 0.35, "growth_for_these_energies": {"favours_the_defect": "most", "chemical_potentials_from_elements_at_0_K_eV": {"Pb": -1.54, "Bi": -1.67}, "in_equilibrium_with": ["O₂ gas at 1000 K and 1 bar", "solid Bi₆Te₂O₁₅", "solid PbTiO₃ from the Materials Project"]}}, "structure": {"cell": {"a": 5.355, "b": 5.39, "c": 13.001, "alpha": 90.06, "beta": 101.88, "gamma": 90.17}, "sites": [["Bi", "1a", 0, 0, 0], ["Bi", "1a", 0.069, 0.4882, 0.2043], ["Bi", "1a", 0.2771, 0.4822, 0.6084], ["Bi", "1a", 0.4698, 0.5054, 0.0008], ["Bi", "1a", 0.6044, -0.0001, 0.2019], ["Bi", "1a", 0.7654, 0.0079, 0.6141], ["Ti", "1a", 0.1909, 0.0474, 0.4177], ["Ti", "1a", 0.3586, 0.0377, 0.7761], ["Ti", "1a", 0.8703, 0.5439, 0.7802], ["Te", "1a", 0.6909, 0.5577, 0.4242], ["O", "1a", 0.0495, 0.0741, 0.2794], ["O", "1a", 0.0679, 0.281, 0.7287], ["O", "1a", 0.1135, 0.7778, 0.7322], ["O", "1a", 0.2752, 0.2644, 0.098], ["O", "1a", 0.287, 0.7645, 0.0971], ["O", "1a", 0.3372, 0.0809, 0.5824], ["O", "1a", 0.3895, 0.3635, 0.4119], ["O", "1a", 0.3886, 0.0427, 0.9122], ["O", "1a", 0.4837, 0.8557, 0.4077], ["O", "1a", 0.5686, 0.3401, 0.7514], ["O", "1a", 0.6441, 0.84, 0.7543], ["O", "1a", 0.6802, 0.5479, 0.2782], ["O", "1a", 0.6973, 0.5858, 0.5755], ["O", "1a", 0.7744, 0.2676, 0.0978], ["O", "1a", 0.7858, 0.7655, 0.0991], ["O", "1a", 0.9228, 0.287, 0.4628], ["O", "1a", 0.9734, 0.5407, 0.9157], ["O", "1a", 0.9861, 0.7785, 0.452]], "relaxed_in": "r²SCAN", "starting_structure": "a guess, made by putting other elements into another crystal's structure, and relaxing or resizing it with learned potentials"}, "ground_state": {"method": "r²SCAN", "program": "our DFT code", "energy_above_hull_meV_per_atom": 0, "magnetic_order": "none"}, "notes_on_the_results": {"notes": ["Aligned by the mean electrostatic potential, HSE06's valence-band top lies 0.53 eV below r²SCAN's, and its conduction-band bottom 0.39 eV above r²SCAN's, whose gap is 2.83 eV with the supercell's settings. These values leave out spin–orbit coupling, which narrows the ground state's gap by 0.03 eV. Unless it is said below, a deep level stays put while those edges move, so its depth changes by that edge's shift.", "At a charge of −1, it has 6 O at 2.41 to 2.83 Å, where Bi had 6 O at 2.19 to 2.70 Å. At a charge of +1, it has 6 O at 2.14 to 2.32 Å, where Bi had 5 O at 2.19 to 2.58 Å.", "The following capture's numbers are only for information, and aren't settled, since the energy of one of its two charges isn't. At a charge of 0 the defect can capture an electron from the conduction-band bottom, which frees 2.95 eV. The atoms then move, by 4.3 amu^½ Å in mass-weighted distance, and give 0.83 eV to phonons, so the emission peaks at 2.12 eV. Of that relaxation, 0.26 eV is the correction for the cell's size, mostly for the ions' polarisation beyond it. The motion and its forces are only those within the cell. By the forces that set off that motion, the phonons' mean energy is 53 meV, and so the Huang–Rhys factor is 16. That makes the band 0.50 eV wide at half its height in the cold, and 0.56 eV at 300 K. The two states' parabolas cross 1.4 eV up, which is the classical barrier to capture without light. Any error in HSE06's gap passes into these energies. This capture is at the level (0/−1), 0.79 eV above the valence-band top and 2.95 eV below the conduction-band bottom. That isn't among the levels above, since the state at a charge of 0 misses being stable by 0.15 eV where it comes nearest. In that state, with one unpaired electron and 52% of the atoms' spin on one Pb and two O, it has 6 O at 2.24 to 2.66 Å, where Bi had 6 O at 2.19 to 2.70 Å.", "At a charge of +1, but for the move of the valence-band top to HSE06's, holes are bound hardly more deeply than in the perfect crystal, if at all, and may lie on the host. So that charge isn't counted. Whether a charge more positive than −1 is stable isn't known, since that turns on an energy that this method can't give.", "These numbers aren't settled, and are only for information. With the Fermi level at the valence-band top, the formation energy came out at 0.34 eV at a charge of +1 and 1.43 eV at 0. Counted from the valence-band top, the runs put the level (+1/−1) at 0.94 eV.", "O₂ is taken as no richer than at 1000 K and 1 bar, and all else is at 0 K. With the Fermi level less than 1.52 eV below the conduction-band bottom its energy is below zero, so it would form until it had pushed the Fermi level back.", "The remaining notes are on the crystal's structure and ground state.", "Without spin–orbit coupling, a wide gap in r²SCAN of an oxide of Bi is typically within about 10% of the measured edge of absorption."]}, "run_times": {"this_property": ["Our DFT code, r²SCAN single point (28 atoms, 30 k-points): 14 s on 16 vCPUs (AMD EPYC).", "Our DFT code, HSE06 single point with band energies (28 atoms, 30 k-points, bands at 5 k-points): 8.2 min on 16 vCPUs (AMD EPYC).", "Our DFT code, r²SCAN single point with band energies (28 atoms, 60 k-points, bands at 4 k-points): 24 s on 16 vCPUs (AMD EPYC).", "Our DFT code, r²SCAN DFPT Γ-point phonons, permittivity and Born charges with their ground state (28 atoms, 40 k-points, further k-points of its own for the field's response): 3.9 min on 16 vCPUs (AMD EPYC).", "Our DFT code, r²SCAN DFPT Γ-point phonons with their ground state (28 atoms, 168 k-points): 23 min on 16 vCPUs (AMD EPYC).", "pydefect, finite-size charge corrections, 19 runs: 2 to 6 s each on 4 vCPUs, summing to 60 s.", "Its runs, timed or not, include those on the perfect crystal, and any on an element, but not those behind its hull of competing phases."]}}